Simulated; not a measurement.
{"formula": "TiRh3Ge2", "space_group": "P6_3/mmc", "property": "Bader charges", "method": {"name": "r²SCAN, with Bader's analysis of the density", "program": "our DFT code", "known_error": "In our tests on over 100 crystals, our DFT code's and VASP's mean charges of an element differed by 0.01 e in the median, and by about 0.3 e at most, in perchlorates, where our DFT code's match a calculation with all the electrons."}, "notes": ["Sites are numbered by element in the order of the structure's list, and are given only where an element's atoms differ by 0.05 e or more.", "A Bader charge is not an oxidation state: in a salt it's usually smaller, and in an alloy it also counts how the atoms share the space.", "Our own script averages the atoms' charges, and gives any maximum of the density on a bond between two like atoms of a non-metal or metalloid to those atoms.", "Electrons between the atoms, as in an electride, count as an atom's unless the density has a maximum there."], "structure": {"cell": {"a": 4.192, "c": 11.406}, "sites": [["Ti", "2b", 0, 0, 0.25], ["Rh", "2a", 0, 0, 0], ["Rh", "4f", "1/3", "2/3", 0.1295], ["Ge", "4f", "1/3", "2/3", 0.5979]], "relaxed_in": "r²SCAN", "starting_structure": "a calculated one from the Alexandria database"}, "values": {"mean_charges_e": {"Ti": 1.55, "Rh": -0.7, "Ge": 0.27}, "charges_of_unlike_sites_e": {"Rh1": -0.42, "Rh2": -0.84}, "mean_basin_volumes_Å3": {"Ti": 10.0, "Rh": 16.5, "Ge": 13.6}}, "ground_state": {"method": "r²SCAN", "program": "our DFT code", "energy_above_hull_meV_per_atom": 52, "magnetic_order": "none"}, "run_times": {"this_property": ["Our DFT code, r²SCAN single point with Bader charges (12 atoms, 720 k-points): 35 s on 4 vCPUs (Intel Xeon)."]}}